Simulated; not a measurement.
{"formula": "Pb2Zr3Se8", "space_group": "C2/m", "property": "relaxed structure and formation energy", "method": {"name": "r²SCAN+rVV10", "program": "dft"}, "notes": ["A learned potential took the relaxation's first steps, and DFT finished it. No distortion of lower symmetry was looked for, except any that an order of spins or orbitals brings, so the crystal may be unstable against one.", "The values with spin–orbit coupling rest on a further run, with no atom moved. All the others leave it out. In our tests on four compounds of Pb, formation energies lay 0.12 eV per atom below measured enthalpies on average without the coupling, and 0.03 below with it.", "The hull is built from a list of measured and predicted phases of these elements, in the same method. Most of those were relaxed by a learned potential and then loosely by DFT, which in a few left the potential's cell as it was.", "In our tests the cohesive energies of 22 transition metals missed by 0.4 eV per atom on average, and a compound carries its elements' errors in proportion.", "Without spin–orbit coupling, which lowers free atoms of Tl, Pb, Bi and Po, the cohesive energy is too high.", "A label such as Zr1 counts that element's sites, in the structure's order.", "The formation energy is relative to fcc Pb, ω-Zr (lower in r²SCAN+rVV10 than its usual form) and trigonal Se.", "Our list of phases has no other structure of this formula, so none was compared."], "caution": "Some of these results are doubtful; see the notes after them.", "values": {"formation_energy_eV_per_atom": -1.23, "energy_above_hull_meV_per_atom": 63, "cohesive_energy_eV_per_atom": 4.75, "band_gap_eV": 0.98, "gap_is_direct": false, "least_direct_gap_eV": 1.26, "density_g_per_cm3": 5.94, "volume_Å3_per_atom": 28.36, "magnetic_order": "none", "formation_energy_with_spin_orbit_eV_per_atom": -1.195, "band_gap_with_spin_orbit_eV": 0.92, "least_direct_gap_with_spin_orbit_eV": 1.14, "dimensions_of_bonding": 3, "is_polar": false, "nearest_neighbours_Å": {"Zr–Se": 2.61, "Pb–Se": 3.01}, "neighbours": {"Pb": "6 Se (4 at 3.01, 1 at 3.05 and 1 at 3.13 Å) [PbSe₆ trigonal prism]", "Zr1": "6 Se at 2.68 Å [ZrSe₆ octahedron]", "Zr2": "6 Se (2 at 2.61, 2 at 2.71 and 2 at 2.78 Å) [ZrSe₆ octahedron, angles 85 to 97°]", "Se1": "3 Zr (1 at 2.68 and 2 at 2.78 Å) and 1 Pb at 3.13 Å", "Se2": "2 Zr at 2.61 Å (90° apart) and 1 Pb at 3.05 Å", "Se3": "2 Zr at 2.68 and 2.71 Å (95° apart) and 2 Pb at 3.01 Å"}, "shortest_distances_of_other_pairs_Å": {"Zr–Zr": 3.7}, "lowest_mixture_of_other_formulas": [{"formula": "ZrSe2", "space_group": "P-3m1", "share_of_atoms": 0.692, "formation_energy_eV_per_atom": -1.57, "structure_is_from": "the Materials Project"}, {"formula": "PbSe", "space_group": "Fm-3m", "share_of_atoms": 0.308, "formation_energy_eV_per_atom": -0.669, "structure_is_from": "the Materials Project"}], "energy_above_that_mixture_meV_per_atom": 63}, "structure": {"cell": {"a": 14.657, "b": 7.749, "c": 6.803, "beta": 107.38}, "sites": [["Pb", "4i", 0.2573, 0, 0.8347], ["Zr", "2a", 0, 0, 0], ["Zr", "4h", 0, 0.2612, 0.5], ["Se", "4i", 0.107, 0, 0.3964], ["Se", "4i", 0.3834, 0, 0.551], ["Se", "8j", 0.1083, 0.2419, 0.8989]], "relaxed_in": "r²SCAN+rVV10", "before_relaxation": {"source": "a calculated one from the Alexandria database", "space_group": "C2/m", "cell": {"a": 14.851, "b": 7.823, "c": 6.864, "beta": 107.2}, "sites": [["Pb", "4i", 0.2539, 0, 0.8326], ["Zr", "2a", 0, 0, 0], ["Zr", "4h", 0, 0.2615, 0.5], ["Se", "4i", 0.1061, 0, 0.3955], ["Se", "4i", 0.3852, 0, 0.5546], ["Se", "8j", 0.1083, 0.2417, 0.8984]]}}, "notes_on_the_results": {"notes": ["Through its 6 Se, Pb shares edges with 2 Pb and 3 Zr, and corners with 7 Zr. Through its 6 Se, Zr1 shares edges with 2 Pb and 4 Zr, and corners with 6 Pb. Through its 6 Se, Zr2 shares edges with 2 Pb and 4 Zr, and corners with 4 Pb.", "No moments survive from a start with parallel spins.", "The band gap is indirect, from a point near k = (1, 0.33, 0) to Γ. The least direct gap lies at Γ. Here k is in the reciprocal axes of the conventional cell.", "Spin–orbit coupling narrows the gap in r²SCAN+rVV10 little, if at all. In our tests on such compounds of Pb, Bi or Po, that gap was typically 20 to 30% narrower than HSE06's, which may itself be too wide."], "on_the_method": {"known_error": "On compounds with a large volume per atom in our tests, it missed measured formation enthalpies by 0.06 eV per atom and volumes by 1.7% on average. Its competing phases and elements may have used any of our builds. Put on one zero, their energies agreed within 0.13 meV per atom in nine of ten, but about one magnetic run in fifty ended in another state."}}, "run_times": {"relaxation_and_ground_state": ["The learned potential PET-MAD, first guess at the structure, which DFT may not use (13 atoms): 13 s on 4 vCPUs (AMD EPYC).", "r²SCAN+rVV10 single point, 2 runs (13 atoms): 16 s (30 k-points, spin-polarised) and 26 s (48 k-points) on 4 vCPUs.", "r²SCAN+rVV10 single point (13 atoms, 120 k-points): 8 s on 16 vCPUs (Intel Xeon).", "r²SCAN+rVV10 relaxation (13 atoms, 30 k-points, 6 steps): 13 s on 16 vCPUs (Intel Xeon).", "r²SCAN+rVV10 single point with band energies, 2 runs (13 atoms, 72 k-points): 5 s (bands at 42 k-points) and 13 s (bands at 117 k-points) on 16 vCPUs (AMD EPYC).", "r²SCAN+rVV10+SOC single point with band energies (13 atoms, 48 k-points, bands at 12 k-points): 32 s on 16 vCPUs (Intel Xeon).", "Together these used 23 vCPU-minutes."]}}